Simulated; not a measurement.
{"formula": "ScTaC2", "space_group": "R-3m", "property": "optical response and colour of a metal", "method": {"name": "r²SCAN", "program": "dft", "known_error": "In our tests on 21 metals, its reflectance near 633 nm missed the measured one by 4 percentage points in the median, but by 19 to 28 in copper, TiN and AuAl₂, and in an earlier test by 38 in VN."}, "notes": ["The spectrum is that of independent particles, without local fields or spin–orbit coupling. The free electrons' damping isn't calculated, but taken as 0.1 eV. The transitions between bands are smeared by 0.1 eV, and their lifetimes, which would smooth peaks and dips, are left out.", "A reflectance is a flat surface's at normal incidence, and the colour is that of its mirror reflection in daylight. They and ε are means over polarisations. The film is free-standing and has that mean ε, and the sunlight is AM1.5G. The sphere is far smaller than the wavelength, and a value for a range is a mean over photon energy.", "The lowest plasmon is taken as the first energy at which ε₁ rises through zero with an ε₂ under 2, or under 5 if that zero is sharp. The strongest peak of energy loss can lie far higher. Over 8 eV ε₁ often grazes zero, so the plasmon can be many eV wide, and another zero could have counted. Its energy hasn't been tested against measurement."], "values": {"unscreened_plasma_energy_of_free_electrons_eV": 3.72, "least_unscreened_plasma_energy_over_polarisations_eV": 3.56, "polarisation_of_plasmon_and_onset": "none, as they are those of the mean ε", "lowest_plasmon_eV": 17.61, "interband_onset_eV": null, "reflectance_percent": {"450 nm": 41, "550 nm": 44, "633 nm": 45, "650 nm": 46}, "permittivity_at_633_nm": {"ε1": 3.3, "ε2": 15}, "interband_ε2": {"0.5 eV": 22, "0.75 eV": 29, "1 eV": 26, "1.25 eV": 21, "1.5 eV": 18, "2 eV": 14, "3 eV": 10, "5 eV": 9.7}, "colour_CIELAB": {"L*": 72, "a*": 0, "b*": 3, "C*": 3}, "sunlight_absorbed_by_an_opaque_piece_percent": 51, "daylight_through_a_10_nm_film_percent": 31, "width_of_hyperbolic_range_eV": 0.0, "absorption_of_a_small_sphere_in_water_um2_per_um3": {"400 to 700 nm": 16, "700 to 1350 nm": 6.5}, "mean_interband_ε2_from_800_to_2500_nm": 24}, "structure": {"cell": {"a": 3.194, "c": 15.89}, "sites": [["Sc", "3a", 0, 0, 0], ["Ta", "3b", 0, 0, 0.5], ["C", "6c", 0, 0, 0.2446]], "relaxed_in": "r²SCAN", "starting_structure": "a calculated one from the Open Quantum Materials Database"}, "ground_state": {"method": "r²SCAN", "program": "dft", "energy_above_hull_meV_per_atom": 0, "magnetic_order": "none"}, "notes_on_the_results": {"notes": ["The free electrons' plasma energy is 3.72 eV (3.8 across c and 3.6 along c). The mean ε₁ first rises through zero at 0.64 eV, but with an ε₂ of 32 that is too damped to count as a plasmon. The lowest zero that is sharp, or has little loss, is the plasmon at 17.61 eV.", "Up to 8 eV, the mean ε₂ of the transitions between bands has local peaks of 30 at 0.8 eV and 10 at 4.8 eV. It is already over 1 at 0.3 eV, the lowest energy that is looked at, so no onset is given. A clear window, in which it stays under 1 just above the plasmon, is looked for only where the plasmon lies under 5 eV.", "At 633 nm, depending on the polarisation, it reflects 47% across c and 43% along c, a contrast of 4 points.", "The absorption of a small sphere of it in water has no strong, clear peak between 0.5 and 5 eV, but rises to 38 μm² per μm³ by 5 eV. The sphere's plasmon needs ε₁ near −3.5 and a small ε₂.", "From 0.64 eV to 1.17 eV, ε₁ is negative for one polarisation and positive for another, and that is the widest of several such stretches. But to count as hyperbolic it has to be larger in size than ε₂ in both, and no such range is 0.05 eV wide. Within that stretch it comes nearest at 0.88 eV, where ε is 4.7 + 32i across c and −2.8 + 29i along c."]}, "run_times": {"this_property": ["r²SCAN single point with independent-particle optics (4 atoms, 1,372 k-points, 26 empty bands): 3.9 min on 4 vCPUs (AMD EPYC)."]}}